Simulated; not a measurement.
{"formula": "CaLa2SbN", "space_group": "P4/mmm", "property": "electric field gradients and quadrupole couplings", "method": {"name": "r²SCAN+rVV10", "program": "dft", "known_error": "In our tests on 74 crystals, 83 quadrupole couplings of various elements lay typically 10% from the measured ones, and within 25% four times in five, though small ones can be far off."}, "notes": ["The gradients are for atoms at rest. Vzz is the tensor's principal value of largest size. A coupling is the size of eQVzz/h, for the isotope's tabulated quadrupole moment Q (Stone, IAEA, INDC(NDS)-0833, 2021).", "Spin–orbit coupling is left out, which can move the gradients at and beside Sb. In our tests it moved some heavy elements' by next to nothing, and Bi's in Bi₂Se₃ by over half."], "caution": "Some of these results are doubtful; see the notes after them.", "values": {"sites": {"Ca": {"Vzz_1e21_V_per_m2": -7.8, "asymmetry": 0.0, "isotope": "43Ca", "quadrupole_coupling_size_MHz": 7.69, "highest_NQR_line_MHz": 1.65}, "La": {"Vzz_1e21_V_per_m2": -31.2, "asymmetry": 0.08, "isotope": "139La", "quadrupole_coupling_size_MHz": 155, "highest_NQR_line_MHz": 33.3}, "Sb": {"Vzz_1e21_V_per_m2": -6.45, "asymmetry": 0.0, "Vzz_axis": "along c", "isotope": "121Sb", "quadrupole_coupling_size_MHz": 84.7, "highest_NQR_line_MHz": 25.4}, "N": {"Vzz_1e21_V_per_m2": 2.75, "asymmetry": 0.0, "isotope": "14N", "quadrupole_coupling_size_MHz": 1.36, "highest_NQR_line_MHz": 1.02}}}, "structure": {"cell": {"a": 5.048, "c": 4.889}, "sites": [["Ca", "1a", 0, 0, 0], ["La", "2e", 0, 0.5, 0.5], ["Sb", "1c", 0.5, 0.5, 0], ["N", "1b", 0, 0, 0.5]], "relaxed_in": "r²SCAN+rVV10", "starting_structure": "a calculated one from the Alexandria database"}, "ground_state": {"method": "r²SCAN+rVV10", "program": "dft", "energy_above_hull_meV_per_atom": 70, "magnetic_order": "none"}, "notes_on_the_results": {"notes": ["By Löwdin's projections, Sb's p orbital along the axis of Vzz holds 1.27 electrons, and the two across it 1.29 each on average. These counts move charge from anions to cations, so they compare only between sites with like neighbours, and to about 0.03 electron. In our tests an imbalance of under 0.2 electron followed the gradient poorly.", "At Ca, La and N, a coarser mesh of k-points may change the gradient by up to a quarter, or by 0.04 × 10²¹ V/m² where it is small."]}, "run_times": {"this_property": ["r²SCAN+rVV10 single point with electric field gradients (5 atoms, 3,168 k-points): 9 s on 16 vCPUs (AMD EPYC).", "r²SCAN+rVV10 single point with electric field gradients (5 atoms, 1,458 k-points): 13 s on 4 vCPUs (AMD EPYC).", "r²SCAN+rVV10 single point (5 atoms, 686 k-points): 12 s on 4 vCPUs (AMD EPYC).", "Together these used 4.1 vCPU-minutes."]}}